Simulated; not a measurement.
{"formula": "VBO3", "space_group": "R-3c", "property": "quasiparticle band gap", "method": {"name": "G₀W₀ from r²SCAN, without phonons or spin–orbit coupling, but for the values that name the coupling", "program": "VASP 6.6.1", "known_error": "In our tests on 16 magnetic insulators of 3d metals, G₀W₀ from r²SCAN missed the measured gap, mostly an optical one, by 0.35 eV on average and by 1.1 at worst, and was usually too narrow. Our tests of G₀W₀ on magnets broadened the response by 0.4 eV, and not by 0.1 as here, and didn't use VASP's spectral method."}, "notes": ["The d orbitals of V are filled as in the ground state, but neither r²SCAN nor G₀W₀ has a U.", "The least direct gap is taken within one spin.", "VASP gives the quasiparticle levels, in the ground state's magnetic order, and our own scripts extrapolate them in k-points and basis and interpolate them between k-points.", "Coordinates of k are in the reciprocal axes of the conventional cell.", "The remaining notes are on the crystal's structure and ground state.", "The measured crystal that matches it was made under high pressure, and may be only metastable at normal pressure.", "r²SCAN+U can choose the wrong magnetic order, or give one to a crystal that really has none."], "caution": "Some of these results are doubtful; see the notes after them.", "structure": {"cell": {"a": 4.628, "c": 14.55}, "sites": [["V", "6b", 0, 0, 0], ["B", "6a", 0, 0, 0.25], ["O", "18e", 0.2976, 0, 0.25]], "relaxed_in": "r²SCAN+U (U = 1 eV on V)", "starting_structure": "a measured one from the Crystallography Open Database"}, "values": {"band_gap_eV": 1.39, "gap_type": "indirect, but nearly direct", "valence_top_at": "near k = (0.02, 0.24, 0.75)", "conduction_bottom_at": "Γ", "least_direct_gap_eV": 1.47, "least_direct_gap_at": "Γ", "numerical_error_eV": 0.1, "band_gap_with_spin_orbit_eV": 1.4, "band_gap_in_r²SCAN_eV": 0.4, "distance_between_the_two_spins'_valence_tops_eV": 2.95, "distance_between_the_two_spins'_conduction_bottoms_eV": 1.28, "quasiparticle_weight_at_valence_top": 0.59, "quasiparticle_weight_at_conduction_bottom": 0.6}, "ground_state": {"method": "r²SCAN+U", "program": "our DFT code", "energy_above_hull_meV_per_atom": 0, "band_gap_eV": 1.13, "magnetic_order": "ferromagnetic"}, "notes_on_the_results": {"notes": ["Both edges belong to the majority spin.", "The valence top of the majority spin lies 2.95 eV above the other spin's, and the conduction bottom of the majority spin lies 1.28 eV below the other spin's. The two bottoms lie 1.52 eV apart in r²SCAN+U and 1.51 eV apart in r²SCAN.", "By their charge within the atoms' spheres, at the nearest k-points that were calculated, the states at the top are 75% V d and 12% O p, and those at the bottom 84% V d. Those at the other spin's bottom are 83% V d. In these runs r²SCAN's own gap is 0.40 eV. The electrons' permittivity ε∞, in the RPA on r²SCAN's orbitals, is 5.9 on the finest mesh. The quasiparticles' weights Z are 0.59 at the top and 0.60 at the bottom.", "Convergence: meshes of 8 and 16 k-points, with the screening and the empty bands cut off at 100 eV, put the two edge states 1.40 eV apart. Extrapolating the mesh changes that by −0.04 eV, and extrapolating the basis by +0.04 eV. These steps are numerical, and only their sum is G₀W₀'s gap. The basis's effect was found on a coarse mesh, with cutoffs of up to 400 eV, and carried to these states by a fit on their orbitals. The gap's numerical error is about ±0.10 eV, mostly from the k-mesh. The error of the conduction bottoms' distance is about ±0.07 eV.", "With spin–orbit coupling and the spins along c, the gap is 1.40 eV and the two spins' conduction bottoms lie 1.27 eV apart. The shifts are those of like states in self-consistent r²SCAN+U, at the edges' k-points and others near them in energy. That run has a U of 4 eV, starts from the collinear filling of the d orbitals, and tries no other.", "With a weight Z as low as 0.59 the one-step correction is unreliable, which the numerical error doesn't cover.", "The main G₀W₀ runs broaden the response by 0.1 eV, on 512 frequencies, and find the self-energy by VASP's spectral method, with their GW step on an unpatched build. Those for the basis's effect, of which only the differences are used, broaden it by 0.4 eV, on 128, with the same method and build. The numerical error has no term for either broadening, which can leave the gap too wide where the starting gap is narrow."]}, "run_times": {"this_property": ["Our DFT code, r²SCAN+U single point with band energies (10 atoms, 8×8×8 k-mesh, bands at 2 k-points, spin-polarised): 8 s on 4 vCPUs (AMD EPYC)."]}}